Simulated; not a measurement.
{"formula": "Fe2Rh5ZnB2", "space_group": "P4/mbm", "property": "electric field gradients and quadrupole couplings", "method": {"name": "r²SCAN", "program": "dft", "known_error": "In our tests on 74 crystals, none a known magnet or with a U, 83 quadrupole couplings lay typically 10% from the measured ones, but small ones can be far off, and in four salts with nearly degenerate d orbitals Fe's Mössbauer splittings were mostly 1.6 to 3 times too large."}, "notes": ["The gradients are for atoms at rest. Vzz is the tensor's principal value of largest size. A coupling is the size of eQVzz/h, for the isotope's tabulated quadrupole moment Q (Stone, IAEA, INDC(NDS)-0833, 2021). A site's number counts its element's sites in the structure's order.", "The gradients are those of the magnetic state, whose order, uneven filling of the orbitals or slight distortion can give a site a gradient or an asymmetry that the structure's symmetry forbids. Where it makes a site's atoms differ, the largest is given. An NQR line leaves out the hyperfine field of that order, which would split it.", "The remaining notes are on the crystal's structure and ground state.", "r²SCAN puts the magnetic metals Cr, Fe and Co too low in energy beside many of their compounds, so one that has been made can seem unstable, most of all where that element is among its competing phases.", "r²SCAN can give a metal moments that are too large, or that the real one lacks, and can choose the wrong order."], "caution": "Some of these results are doubtful; see the notes after them.", "structure": {"cell": {"a": 9.214, "c": 2.871}, "sites": [["Fe", "4g", 0.1771, 0.6771, 0], ["Rh", "2c", 0, 0.5, 0.5], ["Rh", "8j", 0.0719, 0.2147, 0.5], ["Zn", "2a", 0, 0, 0], ["B", "4g", 0.3716, 0.8716, 0]], "relaxed_in": "r²SCAN", "starting_structure": "a calculated one from the Alexandria database"}, "values": {"sites": {"Fe": {"Vzz_1e21_V_per_m2": 3.82, "asymmetry": 0.92}, "Rh1": {"Vzz_1e21_V_per_m2": 4.45, "asymmetry": 0.94}, "Rh2": {"Vzz_1e21_V_per_m2": -1.32, "asymmetry": 0.31}, "Zn": {"Vzz_1e21_V_per_m2": -0.06, "asymmetry": 0.0, "isotope": "67Zn", "quadrupole_coupling_size_MHz": 0.189, "highest_NQR_line_MHz": 0.057}, "B": {"Vzz_1e21_V_per_m2": 0.44, "asymmetry": 0.4, "Vzz_axis": "at right angles to c", "isotope": "11B", "quadrupole_coupling_size_MHz": 0.434, "highest_NQR_line_MHz": 0.223}}}, "ground_state": {"method": "r²SCAN", "program": "dft", "energy_above_hull_meV_per_atom": 30, "magnetic_order": "ferromagnetic"}, "notes_on_the_results": {"notes": ["By Löwdin's projections, B's p orbital along the axis of Vzz holds 0.88 electrons, and the two across it 0.87 each on average. These counts move charge from anions to cations, so they compare only between sites with like neighbours, and to about 0.03 electron. In our tests an imbalance of under 0.2 electron followed the gradient poorly.", "At Fe, Rh1, Rh2 and Zn, a coarser mesh of k-points may change the gradient by up to a quarter, or by 0.04 × 10²¹ V/m² where it is small.", "Where the asymmetry is near 1, Vzz's sign and axis say little."]}, "run_times": {"this_property": ["r²SCAN single point with electric field gradients, 2 runs (20 atoms, spin-polarised): 72 s (352 k-points) and 1.8 min (750 k-points) on 16 vCPUs (Intel Xeon).", "r²SCAN single point (20 atoms, 352 k-points, spin-polarised): 1.9 min on 16 vCPUs (Intel Xeon).", "Together these used 79 vCPU-minutes."]}}